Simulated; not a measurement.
{"formula": "C15H15Cl2N5OPd", "space_group": "P-1", "property": "electric field gradients and quadrupole couplings", "method": {"name": "r²SCAN+rVV10", "program": "dft", "known_error": "In our tests on 74 crystals, 83 quadrupole couplings of various elements lay typically 10% from the measured ones, and within 25% four times in five, though small ones can be far off."}, "notes": ["The gradients are for atoms at rest. Vzz is the tensor's principal value of largest size. A coupling is the size of eQVzz/h, for the isotope's tabulated quadrupole moment Q (Stone, IAEA, INDC(NDS)-0833, 2021). A site's number counts its element's sites in the structure's order.", "Our tests had no ²H, and no ¹⁴N in a molecule. Where water or a CH₃, NH₃ or NH₄ group turns, a measured coupling is an average, and can be far smaller.", "The remaining notes are on the crystal's structure and ground state.", "In a crystal of molecules, the gap in r²SCAN+rVV10 was typically 35 to 45% narrower than by G₀W₀ in our tests."], "caution": "Some of these results are doubtful; see the notes after them.", "values": {"sites": {"Pd": {"Vzz_1e21_V_per_m2": null}, "C1": {"Vzz_1e21_V_per_m2": 2.11, "asymmetry": 0.06}, "C2": {"Vzz_1e21_V_per_m2": -4.02, "asymmetry": 0.02}, "C3": {"Vzz_1e21_V_per_m2": 3.22, "asymmetry": 0.13}, "C4": {"Vzz_1e21_V_per_m2": -3.31, "asymmetry": 0.97}, "C5": {"Vzz_1e21_V_per_m2": 4.06, "asymmetry": 0.05}, "C6": {"Vzz_1e21_V_per_m2": 3.34, "asymmetry": 0.24}, "C7": {"Vzz_1e21_V_per_m2": 3.45, "asymmetry": 0.11}, "C8": {"Vzz_1e21_V_per_m2": 3.17, "asymmetry": 0.81}, "C9": {"Vzz_1e21_V_per_m2": -2.35, "asymmetry": 0.53}, "C10": {"Vzz_1e21_V_per_m2": 3.81, "asymmetry": 0.01}, "C11": {"Vzz_1e21_V_per_m2": 2.05, "asymmetry": 0.68}, "C12": {"Vzz_1e21_V_per_m2": 3.09, "asymmetry": 0.71}, "C13": {"Vzz_1e21_V_per_m2": 1.39, "asymmetry": 0.28}, "C14": {"Vzz_1e21_V_per_m2": 3.23, "asymmetry": 0.15}, "C15": {"Vzz_1e21_V_per_m2": 3.13, "asymmetry": 0.62}, "O": {"Vzz_1e21_V_per_m2": -15.2, "asymmetry": 0.12, "isotope": "17O", "quadrupole_coupling_size_MHz": 9.39, "highest_NQR_line_MHz": 2.81}, "N1": {"Vzz_1e21_V_per_m2": -7.68, "asymmetry": 0.03, "isotope": "14N", "quadrupole_coupling_size_MHz": 3.8, "highest_NQR_line_MHz": 2.88}, "N2": {"Vzz_1e21_V_per_m2": -3.55, "asymmetry": 0.2, "isotope": "14N", "quadrupole_coupling_size_MHz": 1.76, "highest_NQR_line_MHz": 1.4}, "N3": {"Vzz_1e21_V_per_m2": 6.33, "asymmetry": 0.42, "isotope": "14N", "quadrupole_coupling_size_MHz": 3.13, "highest_NQR_line_MHz": 2.68}, "N4": {"Vzz_1e21_V_per_m2": -8.91, "asymmetry": 0.94, "isotope": "14N", "quadrupole_coupling_size_MHz": 4.41, "highest_NQR_line_MHz": 4.34}, "N5": {"Vzz_1e21_V_per_m2": -9.71, "asymmetry": 0.31, "isotope": "14N", "quadrupole_coupling_size_MHz": 4.8, "highest_NQR_line_MHz": 3.97}, "H1": {"Vzz_1e21_V_per_m2": 2.72, "asymmetry": 0.05, "isotope": "2H", "quadrupole_coupling_size_MHz": 0.188, "highest_NQR_line_MHz": 0.143}, "H2": {"Vzz_1e21_V_per_m2": 2.7, "asymmetry": 0.02, "isotope": "2H", "quadrupole_coupling_size_MHz": 0.187, "highest_NQR_line_MHz": 0.141}, "H3": {"Vzz_1e21_V_per_m2": 2.75, "asymmetry": 0.06, "isotope": "2H", "quadrupole_coupling_size_MHz": 0.19, "highest_NQR_line_MHz": 0.145}, "H4": {"Vzz_1e21_V_per_m2": 2.84, "asymmetry": 0.03, "isotope": "2H", "quadrupole_coupling_size_MHz": 0.196, "highest_NQR_line_MHz": 0.149}, "H5": {"Vzz_1e21_V_per_m2": 2.79, "asymmetry": 0.07, "isotope": "2H", "quadrupole_coupling_size_MHz": 0.193, "highest_NQR_line_MHz": 0.148}, "H6": {"Vzz_1e21_V_per_m2": 2.85, "asymmetry": 0.04, "isotope": "2H", "quadrupole_coupling_size_MHz": 0.197, "highest_NQR_line_MHz": 0.149}, "H7": {"Vzz_1e21_V_per_m2": 2.68, "asymmetry": 0.03, "isotope": "2H", "quadrupole_coupling_size_MHz": 0.185, "highest_NQR_line_MHz": 0.141}, "H8": {"Vzz_1e21_V_per_m2": 2.83, "asymmetry": 0.04, "isotope": "2H", "quadrupole_coupling_size_MHz": 0.196, "highest_NQR_line_MHz": 0.148}, "H9": {"Vzz_1e21_V_per_m2": 2.72, "asymmetry": 0.06, "isotope": "2H", "quadrupole_coupling_size_MHz": 0.188, "highest_NQR_line_MHz": 0.144}, "H10": {"Vzz_1e21_V_per_m2": 2.82, "asymmetry": 0.04, "isotope": "2H", "quadrupole_coupling_size_MHz": 0.195, "highest_NQR_line_MHz": 0.148}, "H11": {"Vzz_1e21_V_per_m2": 3.11, "asymmetry": 0.19, "isotope": "2H", "quadrupole_coupling_size_MHz": 0.215, "highest_NQR_line_MHz": 0.172}, "H12": {"Vzz_1e21_V_per_m2": 2.8, "asymmetry": 0.05, "isotope": "2H", "quadrupole_coupling_size_MHz": 0.193, "highest_NQR_line_MHz": 0.148}, "H13": {"Vzz_1e21_V_per_m2": 2.83, "asymmetry": 0.06, "isotope": "2H", "quadrupole_coupling_size_MHz": 0.196, "highest_NQR_line_MHz": 0.15}, "H14": {"Vzz_1e21_V_per_m2": 2.88, "asymmetry": 0.04, "isotope": "2H", "quadrupole_coupling_size_MHz": 0.199, "highest_NQR_line_MHz": 0.152}, "H15": {"Vzz_1e21_V_per_m2": 2.81, "asymmetry": 0.07, "isotope": "2H", "quadrupole_coupling_size_MHz": 0.194, "highest_NQR_line_MHz": 0.149}, "Cl1": {"Vzz_1e21_V_per_m2": 18.9, "asymmetry": 0.16, "Vzz_axis": "towards a neighbouring Pd", "isotope": "35Cl", "quadrupole_coupling_size_MHz": 37.3, "highest_NQR_line_MHz": 18.7}, "Cl2": {"Vzz_1e21_V_per_m2": 17.9, "asymmetry": 0.06, "Vzz_axis": "towards a neighbouring Pd", "isotope": "35Cl", "quadrupole_coupling_size_MHz": 35.3, "highest_NQR_line_MHz": 17.7}}}, "structure": {"cell": {"a": 7.481, "b": 9.057, "c": 12.914, "alpha": 94.75, "beta": 98.04, "gamma": 105.71}, "sites": [["Pd", "2i", 0.2464, 0.3958, 0.0084], ["C", "2i", 0.0817, 0.9605, 0.6595], ["C", "2i", 0.1431, 0.897, 0.5693], ["C", "2i", 0.1656, 0.7437, 0.2291], ["C", "2i", 0.1811, 0.6048, 0.1829], ["C", "2i", 0.1837, 0.867, 0.1707], ["C", "2i", 0.2201, 0.8498, 0.0686], ["C", "2i", 0.2296, 0.4487, 0.515], ["C", "2i", 0.2334, 0.5106, 0.7071], ["C", "2i", 0.2403, 0.7096, 0.028], ["C", "2i", 0.279, 0.3653, 0.434], ["C", "2i", 0.285, 0.4239, 0.6177], ["C", "2i", 0.2898, 0.6824, 0.9245], ["C", "2i", 0.3494, 0.812, 0.8629], ["C", "2i", 0.3806, 0.262, 0.4591], ["C", "2i", 0.431, 0.2464, 0.5647], ["O", "2i", 0.1217, 0.5868, 0.6958], ["N", "2i", 0.1913, 0.8481, 0.496], ["N", "2i", 0.2175, 0.5883, 0.0851], ["N", "2i", 0.2894, 0.54, 0.8981], ["N", "2i", 0.3292, 0.495, 0.8027], ["N", "2i", 0.3847, 0.3256, 0.643], ["H", "2i", -0.023, 0.0186, 0.6323], ["H", "2i", 0.0189, 0.8676, 0.7036], ["H", "2i", 0.1394, 0.7525, 0.3095], ["H", "2i", 0.1532, 0.5325, 0.4998], ["H", "2i", 0.1621, 0.5032, 0.2231], ["H", "2i", 0.1685, 0.9766, 0.2023], ["H", "2i", 0.1999, 0.0449, 0.7109], ["H", "2i", 0.2388, 0.3801, 0.3525], ["H", "2i", 0.2305, 0.944, 0.0211], ["H", "2i", 0.2267, 0.8438, 0.827], ["H", "2i", 0.3822, 0.4022, 0.8026], ["H", "2i", 0.4411, 0.9117, 0.9161], ["H", "2i", 0.4254, 0.7821, 0.8023], ["H", "2i", 0.4229, 0.1951, 0.3984], ["H", "2i", 0.4869, 0.8316, 0.4134], ["Cl", "2i", 0.1893, 0.2484, 0.1434], ["Cl", "2i", 0.295, 0.1921, 0.9087]], "relaxed_in": "r²SCAN+rVV10", "starting_structure": "a measured one from the Crystallography Open Database"}, "ground_state": {"method": "r²SCAN+rVV10", "program": "dft", "energy_above_hull_meV_per_atom": 260, "magnetic_order": "none"}, "notes_on_the_results": {"notes": ["In 10²¹ V/m², Vzz comes out as −10.3 (asymmetry 0.16) at Pd. That isn't given as a value, since it's what is left of large parts that cancel, on which our codes have disagreed.", "By Löwdin's projections, Cl1's p orbital along the axis of Vzz holds 1.64 electrons, and the two across it 1.96 each on average; Cl2's p orbital along the axis of Vzz holds 1.65 electrons, and the two across it 1.95 each on average. These counts move charge from anions to cations, so they compare only between sites with like neighbours, and to about 0.03 electron. In our tests such counts followed large changes of a gradient, but not always those of about 10%.", "Where the asymmetry is near 1, Vzz's sign and axis say little.", "The remaining notes are on the crystal's structure and ground state.", "Its volume ends 8% smaller than in the measured structure from which it began. The calculation leaves out thermal and zero-point expansion."]}, "run_times": {"this_property": ["r²SCAN+rVV10 single point with electric field gradients (78 atoms, 60 k-points): 51 s on 16 vCPUs (Intel Xeon).", "r²SCAN+rVV10 single point (78 atoms, 60 k-points): 74 s on 16 vCPUs (Intel Xeon).", "Together these used 33 vCPU-minutes."]}}